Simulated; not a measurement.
{"formula": "VCoAl2", "space_group": "P4/mmm", "property": "electric field gradients and quadrupole couplings", "method": {"name": "r²SCAN", "program": "our DFT code", "known_error": "In our tests on 74 crystals, none a known magnet or with a U, 83 quadrupole couplings lay typically 10% from the measured ones, but small ones can be far off, and in four salts with nearly degenerate d orbitals Fe's Mössbauer splittings were mostly 1.6 to 3 times too large."}, "notes": ["The gradients are for atoms at rest. Vzz is the tensor's principal value of largest size. A coupling is the size of eQVzz/h, for the isotope's tabulated quadrupole moment Q (Stone, IAEA, INDC(NDS)-0833, 2021).", "The gradients are those of the magnetic state, whose order, uneven filling of the orbitals or slight distortion can give a site a gradient or an asymmetry that the structure's symmetry forbids. Where it makes a site's atoms differ, the largest is given. An NQR line leaves out the hyperfine field of that order, which would split it.", "The remaining notes are on the crystal's structure and ground state.", "r²SCAN puts the magnetic metals Cr, Fe and Co too low in energy beside many of their compounds, so one that has been made can seem unstable, most of all where that element is among its competing phases."], "caution": "Some of these results are doubtful; see the notes after them.", "structure": {"cell": {"a": 2.771, "c": 6.628}, "sites": [["V", "1a", 0, 0, 0], ["Co", "1b", 0, 0, 0.5], ["Al", "2h", 0.5, 0.5, 0.2833]], "relaxed_in": "r²SCAN", "starting_structure": "a calculated one from the Alexandria database"}, "values": {"sites": {"V": {"Vzz_1e21_V_per_m2": 3.72, "asymmetry": 0.02, "isotope": "51V", "quadrupole_coupling_size_MHz": 4.67, "highest_NQR_line_MHz": 1.0}, "Co": {"Vzz_1e21_V_per_m2": 3.85, "asymmetry": 0.1, "isotope": "59Co", "quadrupole_coupling_size_MHz": 39.1, "highest_NQR_line_MHz": 8.37}, "Al": {"Vzz_1e21_V_per_m2": -0.77, "asymmetry": 0.05, "Vzz_axis": "along c", "isotope": "27Al", "quadrupole_coupling_size_MHz": 2.74, "highest_NQR_line_MHz": 0.82}}}, "ground_state": {"method": "r²SCAN", "program": "our DFT code", "energy_above_hull_meV_per_atom": 53, "magnetic_order": "antiferromagnetic"}, "repeats": [{"of": "a calculation of field gradients", "report": ["Electric field gradients at Al, by VASP in r²SCAN, for the crystal at rest. Vzz is the tensor's principal value of largest size, in 10²¹ V/m², and η its asymmetry. C_Q is the size of eQVzz/h, for ²⁷Al, which has spin 5/2 and Q = +146.6 mb. Every atom is held where it was in our DFT code's calculation of the field gradients.", "Al: Vzz = −0.75 along c and η = 0.05, so ²⁷Al has C_Q = 2.67 MHz and its highest NQR line at 0.800 MHz.", "Vzz at other sites: V +3.88, Co +3.81.", "In our tests in r²SCAN, gradients of under 10²¹ V/m² differed between the two codes by 0.09 × 10²¹ or more at one site in ten.", "The number of sites follows from the structure, which the repeat holds, so it isn't checked."]}], "notes_on_the_results": {"notes": ["By Löwdin's projections, Al's p orbital along the axis of Vzz holds 0.87 electrons, and the two across it 0.79 each on average. These counts move charge from anions to cations, so they compare only between sites with like neighbours, and to about 0.03 electron. In our tests an imbalance of under 0.2 electron followed the gradient poorly.", "At V and Co, a coarser mesh of k-points may change the gradient by up to a quarter, or by 0.04 × 10²¹ V/m² where it is small.", "The remaining notes are on the crystal's structure and ground state.", "DFT often gives a metal weak moments that the real one lacks, so this one's may not be real.", "In its magnetic order, a distortion strains the crystal by up to 0.3%, which is averaged out in the structure that is given."]}, "run_times": {"this_property": ["Our DFT code, r²SCAN single point with electric field gradients, 2 runs (8 atoms, spin-polarised): 47 s (1,824 k-points) and 76 s (3,840 k-points) on 16 vCPUs (AMD EPYC).", "Our DFT code, r²SCAN single point (8 atoms, 2,250 k-points, spin-polarised): 68 s on 16 vCPUs (AMD EPYC).", "Together these used 51 vCPU-minutes."]}}